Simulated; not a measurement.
{"property": "adsorption energy", "adsorbate": "SiH2(NHtBu)2", "adsorbate_name": "bis(tert-butylamino)silane", "adsorbate_formula": "C8H22N2Si", "surface": "TiN(111), with a full layer of O in the places of the next N, and H on one O in three", "series": ["Adsorption of the disubstituted silanes, SiH2X2, on TiN(111), with a full layer of O in the places of the next N, and H on one O in three, changing the group X", "Adsorption of SiH2(NHtBu)2 on the metals, nitrides and oxides that meet in selective deposition, changing the surface", "Adsorption of SiH2(NHtBu)2 on TiN(111), changing how the surface is ended"], "definition": "The energy of the slab with one adsorbate, less those of the relaxed clean slab and the free adsorbate, so that a negative one means binding. It has no zero-point, thermal or spin–orbit term.", "method": "Plane-wave PAW DFT, with a dipole correction and Gaussian smearing of 0.2 eV, extrapolated to none. r²SCAN+rVV10 relaxed the slabs at a cutoff of 570 eV with a shifted 2×2 mesh, and their energies are single points with a shifted 3×3 mesh. rev-vdW-DF2 and vdW-DF2 each relaxed the lowest structure and its references again, with no search of its own (so a looser form may be lower in it) and with the slab scaled to its own lattice, at 510 eV (570 for vdW-DF2). The free adsorbate is in a box, at Γ with 0.01 eV of smearing, relaxed from a conformer that the learned potential OrbMol chose. The DFT code's cutoffs are the middle of a smooth edge, and its single points have its search for lower electronic states. The slab's runs have no spin.", "slab": "The slab was cut from the bulk crystal, with 7 atomic layers, of which 4 are Ti. The lowest 3 are held at the bulk's places. A held layer of O covers its back. Its pattern was then repeated in a wider cell. Its cell has 84 Ti, 63 N, 42 O and 7 H, and one adsorbate on one side, which is 0.62 per nm².", "search": "The learned potential PET-MAD with D3 and another learned potential proposed poses from 240 starts and 48 further moves. DFT took a few steps in 10 trials, and went on to relax 4. The search was for the whole molecule, and didn't look for its reactions, whose products may lie much lower. Starts were put in contact, so a barrier may lie between the gas and a structure here.", "known_errors": "This sort of face wasn't checked against measurements. On others r²SCAN+rVV10 mostly bound small adsorbates too strongly, with mean errors of 23% for atoms, radicals and CO on bare metals, 31% for other molecules there and 41% on bare conducting compounds. Against the RPA on its own structures, on Cu, Ru, Mo and TiN, r²SCAN+rVV10 bound molecules more strongly by 0.42 eV on average (44%, in 38 cases), and atoms and radicals by 0.45 eV (12%, in 17). rev-vdW-DF2 did so by 21% and 13%. In 70 random cases, two searches that were at least as thorough as this one differed by over 0.05 eV in five (by up to 1.2 eV, or about 50%), and in a sixth only one of them found a minimum with the molecule whole. So a lower structure is missed in a few per cent or more. In 25 cases, 1.3 to 2 times the area moved the energy by 0.02 eV on average (1%), and 0.19 at most. On ten metallic faces two more held layers moved CO's and O's energies by 0.06 eV on average (2%), and by 0.13 at most.", "notes": ["The full, ordered layer is an idealised ending."], "adsorption_energy_eV": {"r²SCAN+rVV10": -1.28, "rev-vdW-DF2": -1.18, "vdW-DF2": -1.08}, "agreement": "The 3 functionals agree on the sign. They span 0.20 eV, or 16% of r²SCAN+rVV10's value.", "log10_of_the_desorption_rate_per_s": {"about": "Only an estimate, which takes the binding energy for the barrier. Its prefactor of 1e16 per second is assumed, and could be off by two or three powers of ten. Each 0.1 eV of error in the energy is about another, and r²SCAN+rVV10 mostly binds too strongly, so the true rate is probably higher, and may lie outside the range. A reaction may come first.", "150 °C": {"r²SCAN+rVV10": 1, "range_over_the_functionals": [1, 3]}, "300 °C": {"r²SCAN+rVV10": 5, "range_over_the_functionals": [5, 7]}}, "in_r²SCAN+rVV10": {"geometry": {"about": "A bond here is a distance within 0.4 Å of the sum of two covalent radii, or 0.3 Å with H.", "binding": "No atom of it is within bonding distance of the surface. It donates 1 hydrogen bond and accepts 1 hydrogen bond.", "hydrogen_bonds_ang": [{"surface O–H···N": 1.66}, {"adsorbate N–H···O": 1.92}], "height_of_its_lowest_N_over_the_outermost_O_ang": 2.63, "its_most_changed_bonds_free_and_adsorbed_ang": {"Si–N": [[1.72, 1.775], [1.712, 1.707]], "C–N": [[1.469, 1.502], [1.468, 1.48]], "C–C": [[1.526, 1.536], [1.533, 1.525], [1.533, 1.526], [1.528, 1.533]]}, "largest_move_in_the_slab_but_for_H_ang": {"Ti": 0.04}, "shortest_distance_to_its_periodic_images_ang": 5.05}, "parts_of_the_energy_eV": {"straining_the_slab": 0.17, "straining_the_adsorbate": 0.28, "between_its_periodic_images_without_the_slab": -0.01, "joining_the_two_in_those_shapes": -1.72}, "rVV10's_term_within_the_whole_eV": -0.72, "bader_charges_e": {"net_on_the_adsorbate's_atoms": 0.1, "at_its_closest_bonds_before_and_after": {"surface H (which had bonds to 1 O)": [0.61, 0.62], "adsorbate N (which had bonds to 1 C, 1 H and 1 Si)": [-1.55, -1.48], "adsorbate H (which had bonds to 1 N)": [0.36, 0.43], "surface O (which had bonds to 3 Ti)": [-1.23, -1.25]}}, "dipole_of_the_free_adsorbate_debye": 1.26, "work_function_clean_and_covered_eV": [3.53, 3.38], "d_band_centre_of_the_clean_site_from_the_fermi_level_eV": {"Ti": 0.75}, "other_relaxed_structures": [{"binding": "No atom of it is within bonding distance of the surface. It donates 1 hydrogen bond and accepts 2 hydrogen bonds.", "energy_from_the_same_zero_eV": -1.27}, {"binding": "No atom of it is within bonding distance of the surface. It accepts 1 hydrogen bond.", "energy_from_the_same_zero_eV": -1.09}], "structure": {"about": "In Å, from the slab's nearest atom, with z along the outward normal.", "cell_ang": [[13.688, 0.0, 0.0], [-6.844, 11.855, 0.0], [0.0, 0.0, 34.0]], "adsorbate": ["Si 1.94 -0.78 2.02", "H 2.21 -0.71 3.48", "H 3.06 -0.07 1.34", "C 0.53 -4.50 1.98", "C 1.75 -3.66 2.41", "C 3.02 -4.49 2.15", "C 1.65 -3.36 3.91", "N 1.77 -2.43 1.61", "H 0.49 -5.43 2.55", "H -0.39 -3.95 2.14", "H 0.63 -4.75 0.92", "H 3.91 -3.89 2.34", "H 3.05 -5.37 2.80", "H 3.04 -4.85 1.12", "H 1.58 -4.30 4.46", "H 0.78 -2.76 4.14", "H 2.54 -2.83 4.27", "H 1.40 -2.59 0.67", "C -1.58 1.41 1.80", "C -0.71 0.29 2.38", "C -1.44 -1.04 2.28", "C -0.40 0.61 3.85", "N 0.54 0.21 1.56", "H -1.05 2.36 1.81", "H -1.87 1.19 0.78", "H -2.48 1.52 2.41", "H -1.66 -1.29 1.24", "H -0.84 -1.85 2.71", "H -2.38 -0.99 2.83", "H 0.18 1.54 3.93", "H 0.17 -0.19 4.33", "H -1.33 0.74 4.40", "H 0.88 1.15 1.36"], "nearest_atoms_of_the_slab": ["H 0.00 0.00 0.00", "O 0.70 -2.81 -1.11", "H 3.56 -3.26 -0.04", "H -1.27 -5.06 -0.03", "O -3.21 0.57 -1.10", "O 1.68 -5.63 -1.11", "O 2.64 -0.57 -1.12", "O -1.26 2.83 -1.11", "O -2.23 -2.25 -1.10", "O 3.62 -3.36 -1.00", "O -0.25 0.00 -1.00", "H 4.59 1.67 -0.03", "O -1.26 -5.07 -0.99", "O 1.67 2.26 -1.09", "O 4.61 -6.20 -1.10", "Ti 1.93 -3.97 -2.14", "Ti 1.06 -1.16 -2.15", "Ti -2.83 2.22 -2.13", "H -4.18 3.39 -0.03", "O 4.60 1.70 -0.99", "Ti -1.96 -0.58 -2.10", "Ti 0.10 -6.25 -2.13", "Ti 0.05 1.76 -2.12", "O -4.19 3.39 -0.99", "Ti 2.90 1.11 -2.13", "O 5.58 -1.12 -1.11", "Ti -0.92 -3.30 -2.13", "Ti 2.99 -6.68 -2.13"]}}, "as_the_other_functionals_relaxed_it": {"rev-vdW-DF2": {"lattice_longer_by_percent": 0.1, "distance_from_its_H_to_Ti_ang": 3.23}, "vdW-DF2": {"lattice_longer_by_percent": 2.5, "distance_from_its_H_to_Ti_ang": 3.3}}, "orbital_levels_from_the_vacuum_eV": {"about": "An empty level within 1.2 eV of the vacuum is left out.", "r²SCAN+rVV10": {"free_adsorbate": {"highest_filled": -5.37}}}, "runs_below": "They are those on the slab with its adsorbate, and any that ran out of memory. The references' had like inputs, and are left out with their warnings. The first steps were stopped after six on purpose, which the DFT code can call a failure.", "run_times": ["run in the DFT code that needed more memory, 2 runs: 260 to 398 s each on 8 vCPUs (AMD EPYC).", "relaxations with a learned potential, and not DFT (229 atoms): 44 s on one shared H100.", "search for poses with the learned potential PET-MAD-S 1.6.0 and D3 (229 atoms): 2,552 s on 16 vCPUs (Intel Xeon).", "r²SCAN+rVV10 first steps from several poses in the DFT code, 3 runs (229 atoms): 1,231 to 7,103 s each on 16 vCPUs (Intel Xeon).", "r²SCAN+rVV10 relaxation, 4 runs (229 atoms): 411 to 1,508 s each on 16 vCPUs (AMD EPYC, Intel Xeon).", "r²SCAN+rVV10 single point, 3 runs (229 atoms): 860 to 1,181 s each on 32 vCPUs (Intel Xeon).", "rev-vdW-DF2 relaxation (229 atoms): 2,263 s on 16 vCPUs (Intel Xeon).", "rev-vdW-DF2 single point (229 atoms): 174 s on 32 vCPUs (Intel Xeon).", "vdW-DF2 relaxation (229 atoms): 1,322 s on 16 vCPUs (AMD EPYC).", "vdW-DF2 single point (229 atoms): 555 s on 32 vCPUs (Intel Xeon)."]}